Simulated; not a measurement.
{"formula": "Pd3Tl", "space_group": "I4/mmm", "property": "electric field gradients and quadrupole couplings", "method": {"name": "r²SCAN", "program": "our DFT code", "known_error": "In our tests on 74 crystals, 83 quadrupole couplings of various elements lay typically 10% from the measured ones, and within 25% four times in five, though small ones can be far off."}, "notes": ["The gradients are for atoms at rest. Vzz is the tensor's principal value of largest size. A coupling is the size of eQVzz/h, for the isotope's tabulated quadrupole moment Q (Stone, IAEA, INDC(NDS)-0833, 2021). A site's number counts its element's sites in the structure's order.", "Spin–orbit coupling is left out, which can move the gradients at and beside Tl. In our tests it moved some heavy elements' by next to nothing, and Bi's in Bi₂Se₃ by over half.", "We haven't compared a gradient at Tl with measurement, so the known error doesn't cover it."], "caution": "Some of these results are doubtful; see the notes after them.", "structure": {"cell": {"a": 4.174, "c": 7.585}, "sites": [["Pd", "2a", 0, 0, 0], ["Pd", "4d", 0, 0.5, 0.25], ["Tl", "2b", 0, 0, 0.5]], "relaxed_in": "r²SCAN", "starting_structure": "a calculated one from the Materials Project"}, "values": {"sites": {"Pd1": {"Vzz_1e21_V_per_m2": -3.62, "asymmetry": 0.0, "Vzz_axis": "along c", "isotope": "105Pd", "quadrupole_coupling_size_MHz": 57.8, "highest_NQR_line_MHz": 17.3}, "Pd2": {"Vzz_1e21_V_per_m2": 2.96, "asymmetry": 0.0, "Vzz_axis": "along c", "isotope": "105Pd", "quadrupole_coupling_size_MHz": 47.3, "highest_NQR_line_MHz": 14.2}, "Tl": {"Vzz_1e21_V_per_m2": -3.72, "asymmetry": 0.0}}}, "ground_state": {"method": "r²SCAN", "program": "our DFT code", "energy_above_hull_meV_per_atom": 6, "magnetic_order": "none"}, "notes_on_the_results": {"notes": ["By Löwdin's projections, Pd1's d orbitals hold 9.40 electrons, and dxy + dx²−y² − (dxz + dyz)/2 − dz² is −0.04, with z along the axis of Vzz; Pd2's d orbitals hold 9.40 electrons, and dxy + dx²−y² − (dxz + dyz)/2 − dz² is +0.02, with z along the axis of Vzz. These counts move charge from anions to cations, so they compare only between sites with like neighbours, and to about 0.03 electron. A positive imbalance makes Vzz more positive, but uneven p orbitals, which aren't counted, often outweigh it.", "The gradient at Pd1 and Pd2 is what is left of large parts that cancel. In our repeats of gradients over 0.3 × 10²¹ V/m² that passed our other checks, our DFT code's and VASP's sizes differed by over a quarter at 3 of 36 sites of Pd and 12 of 55 of Pt.", "At Tl, a coarser mesh of k-points may change the gradient by up to a quarter, or by 0.04 × 10²¹ V/m² where it is small.", "The remaining notes are on the crystal's structure and ground state.", "The crystal lies 6 meV per atom above another structure of this formula, one from the Materials Project in space group I4/mmm too but with its atoms arranged differently."]}, "run_times": {"this_property": ["Our DFT code, r²SCAN single point with electric field gradients (4 atoms, 16,000 k-points): 17 s on 16 vCPUs (AMD EPYC).", "Our DFT code, r²SCAN single point with electric field gradients (4 atoms, 6,400 k-points): 23 s on 4 vCPUs (AMD EPYC).", "Our DFT code, r²SCAN single point (4 atoms, 3,456 k-points): 16 s on 4 vCPUs (AMD EPYC).", "Together these used 7.1 vCPU-minutes."]}}